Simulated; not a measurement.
{"formula": "SrMg2Sn2O7", "space_group": "I4/mmm", "property": "Bader charges", "method": {"name": "r²SCAN, with Bader's analysis of the density", "program": "our DFT code", "known_error": "In our tests on over 100 crystals, our DFT code's and VASP's mean charges of an element differed by 0.01 e in the median, and by about 0.3 e at most, in perchlorates, where our DFT code's match a calculation with all the electrons."}, "notes": ["Sites are numbered by element in the order of the structure's list, and are given only where an element's atoms differ by 0.05 e or more.", "A Bader charge is not an oxidation state: in a salt it's usually smaller, and in an alloy it also counts how the atoms share the space.", "Our own script averages the atoms' charges, and gives any maximum of the density on a bond between two like atoms of a non-metal or metalloid to those atoms.", "The values leave out spin–orbit coupling.", "The remaining notes are on the crystal's structure and ground state.", "The gap of an oxide of Zn, Cd, In or tetravalent Sn in r²SCAN is often half the real one."], "structure": {"cell": {"a": 4.111, "c": 17.106}, "sites": [["Sr", "2a", 0, 0, 0], ["Mg", "4d", 0, 0.5, 0.25], ["Sn", "4e", 0, 0, 0.3837], ["O", "2b", 0, 0, 0.5], ["O", "4e", 0, 0, 0.2637], ["O", "8g", 0, 0.5, 0.1201]], "relaxed_in": "r²SCAN", "starting_structure": "a calculated one from the Alexandria database"}, "values": {"mean_charges_e": {"Sr": 1.66, "Mg": 1.75, "Sn": 2.6, "O": -1.48}, "charges_of_unlike_sites_e": {"O1": -1.42, "O2": -1.58, "O3": -1.44}, "mean_basin_volumes_Å3": {"Sr": 17.2, "Mg": 4.6, "Sn": 9.3, "O": 14.2}}, "ground_state": {"method": "r²SCAN", "program": "our DFT code", "energy_above_hull_meV_per_atom": 68, "magnetic_order": "none"}, "run_times": {"this_property": ["Our DFT code, r²SCAN single point with Bader charges (12 atoms, 243 k-points): 11 s on 4 vCPUs (AMD EPYC)."]}}